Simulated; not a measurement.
{"formula": "La2NiGeN", "space_group": "P2_1/m", "property": "plasma frequency and Fermi velocity", "method": {"name": "r²SCAN", "program": "The DFT code and BoltzTraP2 26.3.1", "known_error": "In our tests on 28 metals, its plasma frequencies missed the measured ones by 13% in the median and were mostly too high, most of all in the magnets Fe and FeSn, at 1.7 and 2.6 times the measured."}, "notes": ["BoltzTraP2 interpolated the bands from 709 irreducible k-points. The sums over the Fermi surface are at 300 K, without spin–orbit coupling. The plasma frequency is Drude's, unscreened. All electrons are taken to have one mean free path λ, which isn't calculated. Correlations that make electrons heavier are left out."], "values": {"plasma_frequency_eV": 2.24, "rms_fermi_velocity_1e5_m_per_s": 3.01, "resistivity_times_mean_free_path_1e-16_ohm_m2": 32.0, "lowest_plasma_frequency_eV": 1.11, "highest_plasma_frequency_eV": 3.46, "resistivity_times_mean_free_path_along_best_axis_1e-16_ohm_m2": 14.2, "resistivity_times_mean_free_path_along_worst_axis_1e-16_ohm_m2": 106}, "structure": {"cell": {"a": 6.584, "b": 3.922, "c": 8.536, "beta": 108.48}, "sites": [["La", "2e", 0.2116, 0.25, 0.3843], ["La", "2e", 0.2198, 0.25, 0.9646], ["Ni", "2e", 0.5375, 0.25, 0.7567], ["Ge", "2e", 0.6822, 0.25, 0.3047], ["N", "2e", 0.8384, 0.25, 0.8353]], "relaxed_in": "r²SCAN", "starting_structure": "a calculated one from the Alexandria database"}, "ground_state": {"method": "r²SCAN", "program": "dft", "energy_above_hull_meV_per_atom": 52, "magnetic_order": "none"}, "notes_on_the_results": {"notes": ["The plasma frequency is 3.46 eV along b, 1.35 at 3° from the normal to the bc plane and 1.11 at 3° from c, with a root mean square of 2.24. On their own k-mesh, these sums have 0.44 states per eV and atom at the Fermi level.", "The resistivity times λ is 14.2 × 10⁻¹⁶ Ω m² along b, 70.8 at 3° from the normal to the bc plane and 106 at 3° from c, with a harmonic mean of 32.0."]}, "run_times": {"this_property": ["r²SCAN single point with band energies, 5 runs (10 atoms, 200 k-points): from 15 s (bands at 109 k-points) to 30 s (bands at 709 k-points) on 16 vCPUs (AMD EPYC), summing to 1.7 min.", "BoltzTraP2, band interpolation and Boltzmann transport, 3 runs (10 atoms, 7 bands): from 4 s (109 irreducible k-points) to 5 s (709 irreducible k-points) on 4 vCPUs (AMD EPYC), summing to 13 s.", "Together these used 28 vCPU-minutes."]}}